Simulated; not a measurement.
{"title": "Electromigration: the electrons' wind on dissolved Ge as it jumps into a vacancy of Ta", "method": "Plane-wave PAW DFT, at 570 eV with a Fermi–Dirac smearing of 0.1 eV and no spin–orbit coupling, in a cell of 64 sites at the cold lattice. r²SCAN relaxed this named jump's ends, from shaken starts, and its path, by a nudged elastic band of five images, and searched its start and top for lower electronic states. Other routes through the crystal weren't searched here. On a spline through that band, and with no further relaxation, 11 images (half of them by symmetry) gave self-consistent Hamiltonians on 5×5×5 k-points, which the program projected on s, p and d orbitals on 2×2×2. The highest energy is that of a parabola through the top three. The wind is from our own script, and not from that program. It sets each Hamiltonian into the infinite crystal, solves for the scattered waves at the Fermi level (broadened by 0.06 eV) to all orders, fills them as a current would with one relaxation time for all, and sums their work on the atom and its yielding neighbours. Between images it interpolates the Hamiltonians by a cubic, and takes more points of that wherever the force peaks. PBEsol, RPBE and LAK take the same path, scaled to each one's own volume of the crystal, and start from the same spin state. This is a jump in the bulk, whereas atoms in a thin line mostly move along its boundaries and faces. LAK's energies aren't given.", "our tests": "From cells of 64 sites to ones of 108 or 125, r²SCAN's K changed by 1 to 11% for the own atoms of Al, Cu and Mo, by 9 µΩ·cm (over half of a value near zero) for Rh's, and by 40% for Ni in NiAl. From about 100 sites to twice as many, it changed by 7% for that jump and by 4% for one of Al in CuAl2. Twice as many images changed it by 2% or less for Mn in Cu and Nb in Al3Nb, by 3 and 12 µΩ·cm (17% and nearly all, of values near zero) for Ir in IrAl and Rh in RhSi, and by 6 to 48% for Co in Cu, Rh, Ir, W and Co2Si, whose electronic state seems to switch on the way. A band of 11 images changed it by at most 5% in five crooked jumps, and twice the broadening raised Mo's by 11%. On unrelaxed jumps in PBEsol, a rough second route through the program's own linear response gave the force at the top within about 15% in Cu and Al and 35% in Mo. The single relaxation time is untested, and matters most where electrons and holes nearly cancel.", "lab check": "This method missed its lab check. Against 14 firmly measured effective charges times resistivities, nearly all in noble or simple metals, the main method had the wrong sign in 1 (sodium, whose cold cell distorted), and erred by a factor of 1.7 on average, with a wrong sign counted as tenfold. Against 14 less certain ones it had the wrong sign in 4, and the factor was 3.3. In transition metals its sign was wrong in 3 of 4. Most measurements include the direct force, and laboratories differ severalfold. We found none for Ru, Mo, Rh, Ir, W or a compound.", "host": {"formula": "Ta", "structure": "bcc", "space group": "Im-3m (229)", "a, b and c in r²SCAN, Å": [3.305, 3.305, 3.305]}, "jump": {"sites": "from the Ta site to another", "length, Å": 2.86, "in units of a, b and c": [0.5, 0.5, 0.5]}, "result": {"about": "K is the current's work over the whole jump, divided by the jump's length, the charge e and the current density. It's negative where the atom is pushed along the electrons' flow, towards the anode, and K over the metal's resistivity is the wind's part of this jump's effective charge Z*. The field's direct force isn't in it. An element's measured Z* combines all the jumps that carry it through the crystal, and a solute's also has the flow of vacancies around it.", "the wind's coefficient K, in µΩ·cm, for a current along the jump": {"r²SCAN": 100, "PBEsol": 100, "RPBE": 104, "LAK": 91}, "K with the Fermi level 0.05 eV lower and higher, in r²SCAN": [96, 103], "direction": "As calculated, with the current along the jump, the wind pushes it against the electrons' flow in each method, and their range is 13% of their mean. K's real sign may be the opposite, since this method often had the wrong sign against the few, uncertain measurements in transition metals.", "the size of its mean force at 10 MA/cm², in r²SCAN, eV/µm": 0.1, "the highest energy over the start, with no current, eV": {"r²SCAN": 0.49, "PBEsol": 0.41, "RPBE": 0.33}, "rates": {"about": "The common logarithm of (kT/h) exp(−E/kT), per second, for this jump once the vacancy is there, with the highest energy as E. The prefactor is assumed, so it may be a power of ten or two off. In our tests, larger cells changed such barriers by up to 7%, or by up to about 2.5 powers of ten at 105 °C.", "105 °C": {"r²SCAN": 6.4, "PBEsol": 7.4, "RPBE": 8.5}, "400 °C": {"r²SCAN": 9.5, "PBEsol": 10.1, "RPBE": 10.7}}}, "along the path, in r²SCAN": {"the atom's progress along the jump at each image, Å": [0.03, 0.29, 0.57, 0.86, 1.15, 1.43, 1.72, 2.01, 2.3, 2.57, 2.84], "energy at each image, eV": [0.0, 0.06, 0.18, 0.33, 0.45, 0.49, 0.45, 0.33, 0.18, 0.06, 0.0], "K in each stretch between images, µΩ·cm": [259, 187, 82, 15, -19, -19, 15, 82, 187, 258], "its nearest atoms in r²SCAN, Å": {"at the start": ["3 Ta at 2.85", "3 Ta at 2.87", "1 Ta at 2.95", "2 Ta at 3.20", "1 Ta at 3.21", "3 Ta at 3.33"], "at the top": ["6 Ta at 2.75"]}, "the whole defect's resistivity, µΩ·cm per at.%": {"by our script, with Ziman's formula, along the jump": {"at the start": 10.6, "at the middle image": 9.4}, "at the start, as a mean over directions": {"by that formula": 10.7, "by the program's own solver, in r²SCAN": 10.4}}}, "series": ["The electrons' wind on dissolved Ge in conductors for wiring", "The electrons' wind on atoms that jump 2.86 Å into a vacancy of Ta"], "structures, in r²SCAN": {"crystal": {"primitive vectors, Å": [[-1.6527, 1.6527, 1.6527], [1.6527, -1.6527, 1.6527], [1.6527, 1.6527, -1.6527]], "atoms, Å": ["Ta 0 0 0"], "supercell, in primitive vectors": [[4, 0, 0], [0, 4, 0], [0, 0, 4]]}, "the jump's two sites, Å": [[0.0, 0.0, 0.0], [1.6527, 1.6527, 1.6527]], "the atom and its nearest at the start, from its first site": ["Ge 0.016 0.017 0.014", "Ta -1.634 -1.633 1.648", "Ta 1.65 -1.634 -1.635", "Ta -1.637 1.651 -1.636", "Ta 1.636 1.632 -1.717", "Ta -1.722 1.632 1.633", "Ta 1.637 -1.717 1.635", "Ta -1.689 -1.692 -1.689", "Ta 0.101 3.212 0.101", "Ta 0.102 0.105 3.214", "Ta 3.22 0.1 0.099", "Ta -0.022 -0.023 -3.312", "Ta -0.022 -3.314 -0.021", "Ta -3.316 -0.023 -0.025", "Ta 0.048 3.248 3.247", "Ta 3.248 0.052 3.248", "Ta 3.251 3.25 0.046"], "the atom and its nearest at the top, from its first site": ["Ge 0.826 0.826 0.826", "Ta 1.618 1.616 -1.683", "Ta 0.035 0.036 3.335", "Ta 1.623 -1.682 1.622", "Ta 0.03 3.334 0.031", "Ta 3.337 0.033 0.033", "Ta -1.684 1.62 1.62", "Ta -1.587 1.572 -1.587", "Ta 3.24 0.081 3.24", "Ta 0.08 3.238 3.24", "Ta 1.573 -1.586 -1.587", "Ta -1.587 -1.587 1.576", "Ta 3.24 3.24 0.077", "Ta -1.6 -1.6 -1.597", "Ta 3.253 3.253 3.25", "Ta 0.003 -3.382 0.003", "Ta 1.65 5.035 1.65", "Ta -3.384 0.001 0.002", "Ta 5.037 1.652 1.651", "Ta 1.652 1.652 5.038", "Ta 0.001 0 -3.386"]}, "run_times": ["r²SCAN relaxation of the perfect crystal (1 atoms): 8 s on 8 vCPUs (AMD EPYC).", "r²SCAN relaxations and nudged elastic band in the DFT code, in which at least one calculation stopped for want of memory (63 atoms): 5,305 s on 16 vCPUs (Intel Xeon).", "r²SCAN relaxations and nudged elastic band in the DFT code (63 atoms): 201 s on one H100.", "r²SCAN single points along a jump, with their models in local orbitals, in the DFT code (63 atoms): 1,948 s on 16 vCPUs (Intel Xeon).", "PBEsol stresses of the perfect crystal, for its volume, in the DFT code (1 atoms): 8 s on 8 vCPUs (AMD EPYC).", "PBEsol single points along a jump, with their models in local orbitals, in the DFT code (63 atoms): 2,206 s on 16 vCPUs (Intel Xeon).", "RPBE stresses of the perfect crystal, for its volume, in the DFT code (1 atoms): 8 s on 8 vCPUs (AMD EPYC).", "RPBE single points along a jump, with their models in local orbitals, in the DFT code (63 atoms): 1,768 s on 16 vCPUs (Intel Xeon 6975P-C).", "LAK stresses of the perfect crystal, for its volume, in the DFT code (1 atoms): 8 s on 8 vCPUs (AMD EPYC).", "LAK single points along a jump, with their models in local orbitals, in the DFT code (63 atoms): 3,839 s on 16 vCPUs (Intel Xeon).", "r²SCAN residual resistivity in the DFT code (63 atoms): 284 s on 16 vCPUs (Intel Xeon 6975P-C)."]}